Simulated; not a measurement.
{"material": "amorphous C₇₃Si₂₇ at 2.755 g/cm³", "family": "covalent amorphous films", "design": {"base": "C", "second": "Si", "second_percent": 27, "third": null, "third_percent": 0, "fourth": null, "fourth_percent": 0, "packing": 97}, "nominal_atomic_percent": {"C": 73.0, "Si": 27.0}, "method": "One cell of this glass, which learned potentials quenched from the melt and DFT then relaxed. One cell's values scatter about the glass's. Springs hindered gas molecules from forming while it was hot, and where there is Si they also hinder any O from bonding to C or H. The density is an input. So fast a quench leaves far more dangling bonds than a real film has, and the composition may really crystallise or unmix. VASP then calculated the cells in r²SCAN+rVV10 at one k-point, without spin. A cell counts as relaxed if no force is over 0.15 eV/Å. A learned potential proposes how the ions follow a strain or a field, and directions in which it slides are pinned. That can leave one cell's modulus a fifth too high. The moduli are Voigt's averages, an upper bound. Neighbours are counted within 0.4 Å of the sum of their covalent radii but not across four-membered rings, and their means are over the atoms other than hydrogen. The mean bond length averages each kind of bond's median, and leaves out bonds to hydrogen. The formation energy is from the elements' crystals and molecules, whose runs had their own cutoff and k-meshes, with no correction. The electrons' responses are plain r²SCAN's. The spectrum is of independent electrons on a finer mesh, with the empty bands raised by HSE06's shift. The index is at 633 nm, from ε∞ in a finite field, with that spectrum's dispersion. A defect's absorption can pull a cell's index below √ε∞.", "check_against_measurements": {"summary": "Against measurements on deposited films, at their measured densities, this method's mean error, and its root-mean-square error in a change, were: Young's modulus 15% high and 31% (9 cases, and 4 with no value); index 31% high and 76% (10 cases, and 7 with no value); dielectric constant κ 4% low and 23% (13 cases, and 1 with no value). Over amorphous materials of all sorts, they were 1% high and 2% for 50 bond lengths, and 1% high and 13% for 53 coordination numbers. The index did no better than predicting no change. No formation energy or thermal conductivity was compared.", "properties": {"Young's modulus": {"bar": "missed, with an error in a change of 31%, against a bar of 22% and 143% for predicting no change", "least_change_taken_as_resolved": "37%"}, "dielectric constant κ": {"bar": "missed, with an error in a change of 23%, against a bar of 15% and 40% for predicting no change", "least_change_taken_as_resolved": "27%"}, "mean bond length": {"bar": "missed, with an error in a change of 2.7% among films, against a bar of 2% and 22% for predicting no change", "least_change_taken_as_resolved": "4%"}, "mean coordination number": {"bar": "missed, with an error in a change of 13% (15% among films), against a bar of 10% and 69% for predicting no change", "least_change_taken_as_resolved": "17%"}}, "failed": {"refractive index": "an error in a change of 76%, against a bar of 3.5% and 18% for predicting no change"}}, "atoms_in_the_cell": {"C": 73, "Si": 27}, "density_g_per_cm3": 2.755, "youngs_modulus_gpa": 268.15, "mean_coordination": 3.62, "mean_bond_length_angstrom": 1.719, "formation_energy_ev_per_atom": 0.532, "pressure_gpa": 3.971, "bulk_modulus_gpa": 183.242, "shear_modulus_gpa": 106.738, "hse06_gap_between_levels_at_gamma_ev": 0.411, "failures": ["It gave no response to a field. Its gap in r²SCAN is under 0.25 eV, which is too narrow for a finite field."], "structure_from_the_learned_potential": {"cubic_cell_side_angstrom": 9.952, "positions_angstrom": {"C": [[8.469, 3.736, 9.456], [1.205, 2.783, 5.833], [2.213, 4.347, 3.903], [6.293, 0.532, 7.755], [5.037, 5.74, 9.169], [2.221, 0.455, 6.512], [2.232, 1.621, 0.414], [1.81, 7.538, 8.069], [8.554, 7.695, 2.715], [6.608, 8.554, 4.564], [0.858, 3.781, 8.861], [4.045, 7.996, 3.337], [7.336, 0.216, 8.685], [7.621, 2.265, 3.443], [7.368, 5.839, 1.043], [3.453, 9.676, 9.355], [4.663, 2.471, 3.591], [8.015, 3.44, 2.863], [2.766, 5.593, 3.964], [9.249, 9.737, 4.548], [3.523, 0.907, 0.114], [4.005, 3.794, 5.677], [8.176, 5.825, 6.361], [7.772, 4.522, 8.335], [2.902, 4.861, 0.935], [9.892, 5.885, 8.068], [4.781, 1.605, 0.577], [3.711, 8.882, 4.316], [9.806, 3.2, 5.754], [8.712, 2.277, 6.353], [1.413, 7.576, 5.331], [0.129, 7.331, 0.509], [0.509, 9.932, 3.939], [2.618, 6.992, 5.912], [2.036, 1.491, 2.868], [2.405, 3.406, 5.053], [5.607, 9.376, 7.184], [5.848, 9.184, 1.002], [8.664, 5.423, 7.588], [3.324, 6.035, 5.225], [6.908, 8.467, 1.555], [0.972, 0.856, 0.359], [4.296, 6.746, 0.027], [8.834, 0.059, 1.298], [6.965, 7.74, 8.496], [4.696, 4.345, 9.261], [6.419, 0.118, 4.541], [0.517, 0.17, 9.035], [0.672, 5.212, 9.171], [7.795, 8.802, 8.801], [9.683, 3.023, 8.917], [0.565, 6.954, 7.439], [2.933, 7.119, 7.248], [5.871, 0.701, 1.253], [0.224, 0.633, 1.513], [0.295, 7.148, 6.089], [9.08, 4.338, 3.12], [3.169, 6.308, 0.881], [5.707, 8.071, 7.827], [3.461, 4.048, 9.86], [7.162, 7.039, 2.027], [9.035, 6.618, 5.492], [4.924, 3.518, 4.534], [7.329, 4.79, 5.678], [4.396, 5.353, 5.915], [0.864, 0.788, 2.804], [1.304, 1.593, 6.679], [0.011, 4.981, 2.161], [2.374, 2.366, 1.744], [8.168, 8.933, 1.973], [7.37, 2.929, 0.171], [3.547, 1.019, 5.96], [5.905, 2.032, 7.543]], "Si": [[3.117, 1.82, 4.312], [6.757, 4.098, 1.581], [9.214, 5.334, 0.522], [1.923, 9.193, 4.873], [9.778, 1.508, 7.803], [8.052, 1.154, 4.846], [4.276, 3.045, 1.793], [6.097, 1.28, 3.109], [9.35, 8.816, 9.764], [7.244, 3.316, 6.922], [9.043, 4.66, 4.878], [5.839, 7.277, 3.484], [5.703, 2.777, 9.269], [2.042, 9.409, 8.196], [2.686, 6.948, 2.648], [4.601, 6.495, 7.477], [0.289, 6.958, 2.278], [4.884, 9.72, 5.516], [6.872, 6.006, 9.226], [5.824, 5.143, 4.688], [1.701, 4.071, 2.121], [2.492, 2.872, 8.809], [1.633, 6.691, 9.708], [8.348, 8.103, 4.509], [7.543, 1.115, 0.399], [4.767, 8.481, 9.646], [4.118, 2.423, 7.015]]}}, "structure_relaxed_by_dft": {"cubic_cell_side_angstrom": 9.952, "positions_angstrom": {"C": [[8.487, 3.75, 9.434], [1.206, 2.79, 5.85], [2.192, 4.34, 3.909], [6.293, 0.522, 7.737], [4.993, 5.739, 9.116], [2.243, 0.479, 6.553], [2.252, 1.61, 0.401], [1.782, 7.572, 8.053], [8.563, 7.706, 2.723], [6.598, 8.524, 4.649], [0.886, 3.793, 8.861], [4.04, 7.971, 3.347], [7.338, 0.202, 8.662], [7.621, 2.304, 3.449], [7.357, 5.848, 1.044], [3.486, 9.663, 9.342], [4.659, 2.494, 3.584], [7.99, 3.474, 2.828], [2.76, 5.576, 3.962], [9.248, 9.746, 4.561], [3.545, 0.873, 0.125], [3.939, 3.81, 5.67], [8.158, 5.812, 6.347], [7.765, 4.534, 8.34], [2.909, 4.922, 1.021], [9.889, 5.893, 8.033], [4.809, 1.566, 0.583], [3.707, 8.841, 4.343], [9.806, 3.204, 5.791], [8.726, 2.281, 6.382], [1.372, 7.587, 5.32], [0.127, 7.32, 0.505], [0.52, 0.015, 3.977], [2.572, 6.975, 5.903], [2.051, 1.467, 2.864], [2.396, 3.418, 5.07], [5.627, 9.358, 7.158], [5.878, 9.184, 1.013], [8.653, 5.422, 7.568], [3.296, 6.018, 5.213], [6.937, 8.455, 1.529], [0.987, 0.83, 0.356], [4.317, 6.74, 0.032], [8.848, 0.056, 1.3], [6.941, 7.723, 8.466], [4.699, 4.332, 9.258], [6.418, 0.124, 4.515], [0.514, 0.161, 9.048], [0.702, 5.227, 9.086], [7.783, 8.792, 8.795], [9.705, 3.037, 8.932], [0.495, 7.044, 7.451], [2.874, 7.086, 7.235], [5.904, 0.703, 1.233], [0.244, 0.615, 1.513], [0.244, 7.166, 6.092], [9.077, 4.347, 3.119], [3.131, 6.368, 0.857], [5.738, 8.039, 7.726], [3.566, 4.019, 0.126], [7.178, 7.033, 2.03], [9.03, 6.579, 5.469], [4.88, 3.528, 4.502], [7.309, 4.768, 5.671], [4.377, 5.358, 5.909], [0.893, 0.732, 2.801], [1.309, 1.582, 6.669], [0.009, 5.009, 2.16], [2.375, 2.353, 1.75], [8.193, 8.926, 1.97], [7.393, 2.927, 0.154], [3.565, 1.016, 5.944], [5.907, 2.033, 7.526]], "Si": [[3.118, 1.83, 4.311], [6.746, 4.082, 1.543], [9.192, 5.339, 0.516], [1.93, 9.201, 4.918], [9.79, 1.521, 7.834], [8.055, 1.173, 4.83], [4.252, 3.049, 1.678], [6.126, 1.308, 3.077], [9.353, 8.794, 9.764], [7.247, 3.307, 6.943], [9.032, 4.64, 4.86], [5.851, 7.268, 3.508], [5.718, 2.77, 9.253], [2.043, 9.424, 8.211], [2.668, 6.959, 2.628], [4.584, 6.496, 7.458], [0.298, 6.95, 2.278], [4.9, 9.702, 5.501], [6.82, 5.994, 9.24], [5.817, 5.153, 4.69], [1.67, 4.08, 2.13], [2.542, 2.933, 8.93], [1.644, 6.695, 9.697], [8.353, 8.107, 4.542], [7.577, 1.127, 0.397], [4.767, 8.46, 9.704], [4.122, 2.442, 7.028]]}}, "run_times": ["melt and quenches on learned NEPs in LAMMPS, and an anneal on PET-MAD-S 1.6, 6 runs (100 atoms): 2,692 to 4,969 s each on 4 vCPUs (AMD EPYC, Intel Xeon).", "r²SCAN+rVV10 relaxation in VASP, 6 runs (100 atoms): 369 to 611 s each on 16 vCPUs (AMD EPYC, Intel Xeon).", "r²SCAN response to a field in VASP, with no result, 3 runs: 48 to 60 s each on 16 vCPUs (AMD EPYC).", "r²SCAN+rVV10 elastic constants in VASP, 6 runs (100 atoms): 459 to 1,256 s each on 16 vCPUs (AMD EPYC, Intel Xeon).", "HSE06 levels in VASP, 4 runs (100 atoms): 67 to 98 s each on 16 vCPUs (AMD EPYC, Intel Xeon).", "r²SCAN optical spectrum in VASP, 4 runs (100 atoms): 352 to 501 s each on 16 vCPUs (AMD EPYC).", "r²SCAN response to a field in VASP (100 atoms): 1,459 s on 16 vCPUs (AMD EPYC).", "r²SCAN+rVV10 force constants in VASP (100 atoms): 654 s on 16 vCPUs (AMD EPYC)."]}